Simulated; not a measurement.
{"formula": "SnO", "space_group": "Pmn2_1", "property": "point defect", "of": {"defect": "Li on Sn's site"}, "method": {"name": "r²SCAN+rVV10 supercell at one k-point, searched from several starting structures in PBEsol, relaxed in VASP, given its energies by single points in our DFT code, corrected for its size, and set against HSE06's band edges", "program": "VASP 6.6.1 for the supercells' structures, with our DFT code for their energies, our DFT code for the band edges and the permittivity, and pydefect 0.10.1 for the correction", "known_error": "Twenty-four acceptors' levels were 0.26 eV from measured ones on average, and mostly too deep; formation energies were 0.5 eV off for Schottky and Frenkel pairs, nearly all in halides, and a like calculation of neutral oxygen vacancies was 0.8 eV off. All those tests but the oxygen vacancies' had VASP's energies for the supercells, and not our DFT code's. The cells weren't relaxed again in our DFT code, which would usually change the energies only slightly."}, "notes": ["Charges from +1 to −1 were calculated, in a supercell of 48 atoms whose images lie 9.9 Å apart. There, at one mean-value k-point, away from Γ, VASP relaxed ten defect structures with PBEsol, and then, with r²SCAN+rVV10, the best at each charge that the defect held. A relaxation stops, often at its first step in the second functional, once it is predicted to gain under 4 meV more in the first or 8 meV in the second, and that gain is counted. One that runs out of steps may have up to 50 meV left. The size correction (after Kumagai and Oba) uses a static permittivity of 9.5 to 13.9 by axis.", "This Li has no valence electron left to give once the defect's charge is −1, so at +1 the further holes are on the host's atoms. Only the nearest neighbours are listed, so longer bonds may be left out.", "The remaining notes are on the crystal's structure and ground state.", "A real form can lie above another if it is made at high pressure or temperature. DFT can also misrank two forms, as r²SCAN puts rutile above anatase, and hcp Co above bcc.", "The gap in r²SCAN+rVV10 is typically 20 to 30% too narrow, by our tests."], "caution": "Some of these results are doubtful; see the notes after them.", "structure": {"cell": {"a": 3.303, "b": 5.757, "c": 4.001}, "sites": [["Sn", "2a", 0, 0.2295, 0], ["O", "2a", 0, 0.8936, 0.2156]], "relaxed_in": "r²SCAN+rVV10", "starting_structure": "a calculated one from the Materials Project"}, "values": {"host_band_gap_eV": 2.08, "stable_charges": [1, -1], "further_charges_may_be_stable": true, "transition_levels": [{"charges": "+1/-1", "above_valence_band_eV": 0.14, "below_conduction_band_eV": 1.95}], "formation_energy_with_fermi_level_at_valence_band_top_eV": {"+1": null, "-1": 1.93}, "formation_energy_with_fermi_level_in_mid_gap_eV": 0.89, "growth_for_these_energies": {"favours_the_defect": "most", "chemical_potentials_from_elements_at_0_K_eV": {"Li": -1.95, "Sn": 0.0}, "in_equilibrium_with": ["the phases into which the crystal would decompose, in its place", "elemental Sn", "solid SnO₂ from the Materials Project", "solid Li₂SnO₃"]}}, "ground_state": {"method": "r²SCAN+rVV10", "program": "our DFT code", "energy_above_hull_meV_per_atom": 130, "magnetic_order": "none"}, "notes_on_the_results": {"notes": ["Aligned by the mean electrostatic potential, HSE06's valence-band top lies 0.27 eV below r²SCAN+rVV10's, and its conduction-band bottom 0.16 eV above r²SCAN+rVV10's, whose gap is 1.65 eV with the supercell's settings. These values leave out spin–orbit coupling, which narrows the ground state's gap by 0.08 eV. Unless it is said below, a deep level stays put while those edges move, so its depth changes by that edge's shift.", "The formation energies and levels are from single points in our DFT code with r²SCAN+rVV10, at the same k-point, on the structures that VASP relaxed: the perfect cell's and the defect's at charges of +1, 0 and −1. The elements' energies are our DFT code's too, as the chemical potentials are. The structures, the spins and the orbitals that decide which states count are VASP's. So are r²SCAN's own gap and band edges above.", "The level (+1/−1) takes more than one electron at once, but there the charge 0 lies 0.06 eV higher by a hydrogen-like estimate, so near that a negative U isn't shown.", "At a charge of −1, it has 3 O at 1.88 to 1.91 Å, where Sn had 3 O at 2.12 Å, and lies 0.7 Å off the site. At a charge of +1, it has 3 O at 1.83 to 2.15 Å, where Sn had 3 O at 2.12 Å (of which 1 O is now 3.71 Å away), and lies 1.3 Å off the site, and one Sn atom has moved 1.3 Å towards the defect's site.", "These energies put the crystal 130 meV per atom above its competing phases of other formulas, so it is taken as level with them, which narrows the chemical potentials' range or fixes them.", "O₂ is taken as no richer than at 1000 K and 1 bar, and all else is at 0 K. With the Fermi level less than 0.15 eV below the conduction-band bottom its energy is below zero, so it would form until it had pushed the Fermi level back. No growth is in equilibrium with so unstable a crystal. Its own atoms' chemical potentials are on average 0.13 eV higher than those that are used, and one element's may be many times that, which would shift the formation energies, but not the levels.", "With two or more holes, this defect may have a lower structure than the search found, since two O atoms can then bond, and not every pair was tried. So the values that this is likeliest to change aren't given, and the others are for the structures that were found.", "The remaining notes are on the crystal's structure and ground state.", "Another structure of this formula, a measured one (COD 1100021) in space group P4/nmm, lies 91 meV per atom below the crystal."]}, "run_times": {"this_property": ["Our DFT code, r²SCAN single point, 2 runs (4 atoms): 3 s (120 k-points) and 7 s (490 k-points) on 4 vCPUs (Intel Xeon 6975P-C).", "Our DFT code, r²SCAN single point with band energies, 3 runs (4 atoms, 120 k-points): from 3 s (bands at 20 k-points) to 8 s (bands at 151 k-points) on 4 vCPUs, summing to 15 s.", "Our DFT code, HSE06 single point with band energies (4 atoms, 120 k-points, bands at 5 k-points): 32 s on 16 vCPUs (AMD EPYC).", "Our DFT code, r²SCAN single point with band energies (4 atoms, 315 k-points, bands at 4 k-points): 5 s on 4 vCPUs (AMD EPYC).", "Our DFT code, r²SCAN DFPT Γ-point phonons, permittivity and Born charges with their ground state (4 atoms, 180 k-points, further k-points of its own for the field's response): 30 s on 4 vCPUs (Intel Xeon 6975P-C).", "pydefect, finite-size charge corrections, 9 runs: 2 to 3 s each on 4 vCPUs (Intel Xeon), summing to 23 s.", "Our DFT code, r²SCAN+rVV10 single point, 4 runs (48 atoms, 1 k-point): from 18 s to 36 s (spin-polarised) on 4 vCPUs (Intel Xeon), summing to 94 s.", "Our DFT code, r²SCAN+rVV10 single point with band energies (4 atoms, 315 k-points, bands at 4 k-points): 9 s on 4 vCPUs (Intel Xeon).", "Its runs, timed or not, include those on the perfect crystal, and any on an element, but not those behind its hull of competing phases."]}}